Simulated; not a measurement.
{"formula": "La3CuN", "space_group": "P4/mbm", "property": "electric field gradients and quadrupole couplings", "method": {"name": "r²SCAN+rVV10", "program": "dft", "known_error": "In our tests on 74 crystals, 83 quadrupole couplings of various elements lay typically 10% from the measured ones, and within 25% four times in five, though small ones can be far off."}, "notes": ["The gradients are for atoms at rest. Vzz is the tensor's principal value of largest size. A coupling is the size of eQVzz/h, for the isotope's tabulated quadrupole moment Q (Stone, IAEA, INDC(NDS)-0833, 2021). A site's number counts its element's sites in the structure's order."], "caution": "Some of these results are doubtful; see the notes after them.", "values": {"sites": {"La1": {"Vzz_1e21_V_per_m2": -27.8, "asymmetry": 0.0, "isotope": "139La", "quadrupole_coupling_size_MHz": 139, "highest_NQR_line_MHz": 29.7}, "La2": {"Vzz_1e21_V_per_m2": -30.0, "asymmetry": 0.23, "isotope": "139La", "quadrupole_coupling_size_MHz": 150, "highest_NQR_line_MHz": 31.9}, "Cu": {"Vzz_1e21_V_per_m2": -3.48, "asymmetry": 0.38, "Vzz_axis": "at right angles to c", "isotope": "63Cu", "quadrupole_coupling_size_MHz": 18.5, "highest_NQR_line_MHz": 9.46}, "N": {"Vzz_1e21_V_per_m2": -0.38, "asymmetry": 0.0, "isotope": "14N", "quadrupole_coupling_size_MHz": 0.186, "highest_NQR_line_MHz": 0.14}}}, "structure": {"cell": {"a": 6.954, "c": 5.097}, "sites": [["La", "2a", 0, 0, 0], ["La", "4h", 0.1823, 0.6823, 0.5], ["Cu", "2d", 0, 0.5, 0], ["N", "2b", 0, 0, 0.5]], "relaxed_in": "r²SCAN+rVV10", "starting_structure": "a calculated one from the Alexandria database"}, "ground_state": {"method": "r²SCAN+rVV10", "program": "dft", "energy_above_hull_meV_per_atom": 75, "magnetic_order": "none"}, "notes_on_the_results": {"notes": ["By Löwdin's projections, Cu's d orbitals hold 9.69 electrons, and dxy + dx²−y² − (dxz + dyz)/2 − dz² is −0.03, with z along the axis of Vzz. These counts move charge from anions to cations, so they compare only between sites with like neighbours, and to about 0.03 electron. A positive imbalance makes Vzz more positive, but uneven p orbitals, which aren't counted, often outweigh it.", "At La1, La2 and N, a coarser mesh of k-points may change the gradient by up to a quarter, or by 0.04 × 10²¹ V/m² where it is small.", "The remaining notes are on the crystal's structure and ground state.", "The crystal lies 75 meV per atom above another structure of this formula, one built by analogy with a form of La₃ZnN, in space group Pnma."]}, "run_times": {"this_property": ["r²SCAN+rVV10 single point with electric field gradients, 2 runs (10 atoms): 19 s (784 k-points) and 31 s (1,568 k-points) on 16 vCPUs (Intel Xeon).", "r²SCAN+rVV10 single point (10 atoms, 350 k-points): 63 s on 4 vCPUs (Intel Xeon).", "Together these used 18 vCPU-minutes."]}}